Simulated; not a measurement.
{"formula": "CaRhSn", "space_group": "P4/nmm", "property": "Mössbauer parameters", "of": {"nucleus": "119Sn"}, "method": {"name": "r²SCAN", "program": "dft", "known_error": "In our tests its isomer shifts missed 27 measured ones by 0.12 mm/s on average, and its splittings were typically a quarter off, and too large for tin(II)."}, "notes": ["The parameters are for atoms at rest. Velocities are for the γ ray of 23.87 keV. The splitting has the sign of eQVzz, for the excited level's tabulated quadrupole moment Q of −132 mb (Stone, IAEA, INDC(NDS)-0833, 2021).", "The isomer shift is against CaSnO₃ or SnO₂, from the density at the nucleus by a straight line that is fitted to the measured shifts of 27 sites. How well it ranks similar crystals hasn't been tested.", "Spin–orbit coupling is left out, which can move the gradients at and beside Sn. In our tests it moved some heavy elements' by next to nothing, and Bi's in Bi₂Se₃ by over half."], "caution": "The crystal's structure or ground state is in some doubt; see the notes after the results.", "structure": {"origin_choice": 2, "cell": {"a": 4.447, "c": 7.047}, "sites": [["Ca", "2c", 0.25, 0.25, 0.3089], ["Rh", "2a", 0.75, 0.25, 0], ["Sn", "2c", 0.25, 0.25, 0.7901]], "relaxed_in": "r²SCAN", "starting_structure": "a calculated one from the Alexandria database"}, "values": {"sites": {"Sn": {"isomer_shift_mm_per_s": 1.76, "quadrupole_splitting_mm_per_s": 0.3, "Vzz_1e21_V_per_m2": -3.58, "asymmetry": 0, "Vzz_axis": "along c"}}}, "ground_state": {"method": "r²SCAN", "program": "dft", "energy_above_hull_meV_per_atom": 18, "magnetic_order": "none"}, "notes_on_the_results": {"notes": ["By Löwdin's projections, Sn's valence shell holds 1.40 s and 3.05 p electrons, of which the p orbital along the axis of Vzz holds 1.08 electrons, and the two across it 0.99 each on average. These counts move charge from anions to cations, so they compare only between sites with like neighbours, and to about 0.03 electron. In our tests an imbalance of under 0.2 electron followed the gradient poorly. In a few test crystals an s electron was worth about +3.6 mm/s of shift, and a p electron −0.4.", "The remaining notes are on the crystal's structure and ground state.", "The crystal lies 18 meV per atom above another structure of this formula, one from OQMD in space group Pnma."]}, "run_times": {"this_property": ["r²SCAN single point with electric field gradients (6 atoms, 2,704 k-points): 11 s on 16 vCPUs (AMD EPYC).", "r²SCAN single point with electric field gradients (6 atoms, 1,372 k-points): 17 s on 4 vCPUs (AMD EPYC).", "r²SCAN single point (6 atoms, 640 k-points): 15 s on 4 vCPUs (AMD EPYC).", "Together these used 5.1 vCPU-minutes."]}}